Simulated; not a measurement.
{"material": "amorphous Si₀.₈In₀.₂O₁.₉ on Si", "family": "amorphous insulators on silicon, germanium and other cubic channels", "design": {"channel": "Si", "host": "Si", "guest": "In", "share": 0.2, "nitrogen": 0}, "what": "one cell of amorphous Si₀.₈In₀.₂O₁.₉", "formula": "In8O76Si32", "method": "Quenched from the melt with the learned potential PET-MAD, which also gave the vibrations, and relaxed with its cell in r²SCAN (our DFT code). The gap with vibrations is from one snapshot, so its difference from the gap at rest is noisy. A gap is at Γ. It passes over one filled level for every 20 anions, and up to as many empty ones that are spread over fewer than ten atoms. The optical permittivity is from r²SCAN in VASP.", "check_against_measurements": {"summary": "This method failed its check, against internal photoemission from one group on 12 channels and photoemission from seven groups on silicon. Between channels, a change in the insulator's conduction edge over the channel's valence edge was 0.68 eV off (root mean square), where 0.5 was allowed and predicting no change gives 0.70. A change of insulator was 0.69 eV off for electrons, against 0.64, and 0.87 for holes, against 0.92. Without silica, both were about twice as far off as predicting no change. Against internal photoemission, the conduction edges of insulators other than silica lay 0.5 eV too low on silicon, on average, and 0.5 eV too high on germanium. Barriers for holes were 0.7 eV too high on average, and Al₂O₃'s and HfO₂'s on silicon 0.9 to 2.3 eV too high. Nine of the alloy channels weren't compared, SiGe among them. The channel's gap, which the barrier for electrons subtracts, is unchecked, as are the density, the permittivity and the bonds.", "properties": {}}, "caveats": ["By our own rule, a cell is partly crystallised if its cations' strongest Bragg peak is over half a perfect crystal's. Glassy ones have 0.15 to 0.4 of it, and some lie between.", "The hybrid's gaps of these glasses can miss those of real films by about 2 eV either way. Silica's is 9.9 eV against a measured 8.9 (Afanas'ev and Stesmans, 2000)."], "quench_ps": 14.7, "partly_crystallised": false, "density_g_cm3": 2.79, "optical_permittivity_zz": 2.316, "gap_ev": {"r2scan": 3.345, "hse06": 4.519, "dielectric_dependent_pbe0": 7.165, "dielectric_dependent_pbe0_with_vibrations": 7.181}, "cations": {"In": {"anions_around": 4.875, "median_bond_angstrom": 2.113}, "Si": {"anions_around": 4.0, "median_bond_angstrom": 1.619}}, "largest_force_left_ev_angstrom": 0.056, "structure_from_learned_potential": {"lattice_angstrom": [[12.119, 0.0, 0.0], [0.0, 12.119, 0.0], [0.0, 0.0, 12.119]], "sites_fractional": [["O", 0.4436, 0.6668, 0.3267], ["O", 0.4732, 0.0917, 0.853], ["O", 0.6847, 0.4797, 0.3756], ["O", 0.3513, 0.0877, 0.5119], ["Si", 0.4436, 0.7636, 0.7427], ["Si", 0.0177, 0.8272, 0.4958], ["In", 0.8149, 0.0158, 0.7683], ["Si", 0.1128, 0.5879, 0.1397], ["O", 0.3123, 0.4045, 0.339], ["O", 0.1196, 0.806, 0.8813], ["O", 0.0653, 0.0393, 0.8997], ["Si", 0.522, 0.9891, 0.7803], ["O", 0.7497, 0.7744, 0.608], ["O", 0.0996, 0.6983, 0.0585], ["In", 0.8277, 0.5012, 0.9325], ["Si", 0.9563, 0.9203, 0.1716], ["In", 0.8409, 0.3738, 0.6971], ["O", 0.0696, 0.4744, 0.075], ["O", 0.9705, 0.809, 0.6225], ["Si", 0.4887, 0.0787, 0.5443], ["O", 0.391, 0.84, 0.4556], ["Si", 0.2017, 0.9754, 0.1312], ["O", 0.4673, 0.8719, 0.819], ["Si", 0.4545, 0.4068, 0.0191], ["O", 0.2373, 0.8739, 0.0524], ["O", 0.352, 0.3034, 0.5436], ["Si", 0.2638, 0.2981, 0.2813], ["O", 0.7906, 0.4303, 0.1906], ["O", 0.5347, 0.199, 0.5727], ["O", 0.8201, 0.6253, 0.2941], ["O", 0.7232, 0.2743, 0.8073], ["O", 0.9479, 0.631, 0.9081], ["O", 0.7349, 0.4901, 0.7905], ["Si", 0.7329, 0.5285, 0.2637], ["O", 0.1748, 0.1974, 0.5924], ["O", 0.0883, 0.9407, 0.1916], ["O", 0.0954, 0.2656, 0.9943], ["O", 0.6511, 0.9889, 0.7798], ["O", 0.1909, 0.0903, 0.0636], ["Si", 0.4815, 0.7798, 0.3809], ["Si", 0.7486, 0.2111, 0.9234], ["Si", 0.8967, 0.0494, 0.4924], ["O", 0.895, 0.0295, 0.2152], ["Si", 0.4045, 0.6209, 0.9376], ["O", 0.0254, 0.6117, 0.2384], ["O", 0.5404, 0.7499, 0.6543], ["O", 0.4737, 0.3575, 0.7147], ["O", 0.6544, 0.5834, 0.5675], ["Si", 0.8265, 0.3099, 0.1464], ["O", 0.9201, 0.9084, 0.0452], ["Si", 0.5009, 0.1582, 0.9652], ["Si", 0.9845, 0.5829, 0.7846], ["Si", 0.1295, 0.0586, 0.7791], ["O", 0.5358, 0.4109, 0.5102], ["O", 0.4404, 0.4268, 0.1452], ["O", 0.343, 0.2261, 0.2008], ["O", 0.7304, 0.6147, 0.0069], ["O", 0.1906, 0.9599, 0.712], ["Si", 0.391, 0.1042, 0.1882], ["In", 0.3733, 0.5362, 0.2589], ["O", 0.9613, 0.9375, 0.4478], ["Si", 0.0745, 0.3421, 0.1041], ["O", 0.9922, 0.1423, 0.4976], ["Si", 0.1923, 0.7672, 0.9887], ["O", 0.8572, 0.8413, 0.7941], ["O", 0.2275, 0.2141, 0.3816], ["O", 0.771, 0.208, 0.2109], ["O", 0.8362, 0.1159, 0.9015], ["Si", 0.858, 0.7632, 0.682], ["O", 0.3027, 0.005, 0.2126], ["O", 0.5981, 0.7571, 0.4489], ["O", 0.503, 0.6475, 0.027], ["Si", 0.0407, 0.1982, 0.6075], ["Si", 0.2734, 0.2049, 0.5051], ["O", 0.6818, 0.0128, 0.2598], ["O", 0.981, 0.7226, 0.4205], ["In", 0.2986, 0.9148, 0.5672], ["O", 0.4448, 0.0931, 0.0659], ["O", 0.9206, 0.808, 0.2345], ["O", 0.2092, 0.1534, 0.8391], ["O", 0.2952, 0.6924, 0.9554], ["Si", 0.6348, 0.7149, 0.5679], ["In", 0.598, 0.401, 0.8078], ["Si", 0.614, 0.5765, 0.0552], ["In", 0.1506, 0.7779, 0.7101], ["Si", 0.9366, 0.6917, 0.2967], ["Si", 0.7904, 0.0882, 0.2711], ["O", 0.4478, 0.6511, 0.8155], ["O", 0.5641, 0.0165, 0.4552], ["O", 0.027, 0.1076, 0.7078], ["O", 0.7439, 0.3838, 0.5638], ["Si", 0.5652, 0.9942, 0.3211], ["O", 0.5849, 0.4533, 0.9894], ["O", 0.3233, 0.7794, 0.6838], ["Si", 0.1374, 0.1441, 0.9553], ["O", 0.2376, 0.5851, 0.1731], ["O", 0.833, 0.0267, 0.6048], ["O", 0.9526, 0.4543, 0.8112], ["O", 0.8863, 0.6353, 0.706], ["O", 0.4857, 0.0916, 0.279], ["In", 0.9515, 0.7957, 0.9362], ["O", 0.9834, 0.311, 0.6372], ["O", 0.9574, 0.3016, 0.1532], ["O", 0.47, 0.001, 0.6529], ["O", 0.1017, 0.6184, 0.7385], ["Si", 0.4761, 0.3209, 0.5874], ["O", 0.4544, 0.286, 0.9608], ["O", 0.5232, 0.8724, 0.2903], ["Si", 0.6588, 0.4644, 0.5056], ["O", 0.148, 0.8296, 0.5296], ["O", 0.6291, 0.5688, 0.1878], ["O", 0.3801, 0.4889, 0.9417], ["O", 0.8119, 0.0975, 0.4012], ["O", 0.6337, 0.171, 0.9801], ["O", 0.796, 0.312, 0.0107], ["O", 0.1598, 0.3249, 0.2022]]}, "structure_after_r2scan": {"lattice_angstrom": [[12.274, 0.158, -0.213], [0.158, 11.821, -0.549], [-0.213, -0.549, 12.474]], "sites_fractional": [["O", 0.4316, 0.6751, 0.3038], ["O", 0.4664, 0.0875, 0.8452], ["O", 0.6797, 0.4856, 0.36], ["O", 0.3451, 0.1074, 0.5098], ["Si", 0.4413, 0.75, 0.7387], ["Si", 0.0185, 0.8206, 0.4971], ["In", 0.7795, 0.0343, 0.7459], ["Si", 0.1053, 0.5751, 0.118], ["O", 0.3119, 0.4215, 0.3332], ["O", 0.1217, 0.8206, 0.8882], ["O", 0.0462, 0.04, 0.878], ["Si", 0.5054, 0.9827, 0.7621], ["O", 0.7378, 0.7701, 0.5936], ["O", 0.0956, 0.6566, 0.0188], ["In", 0.8273, 0.56, 0.9147], ["Si", 0.9631, 0.9197, 0.1923], ["In", 0.8639, 0.4272, 0.6761], ["O", 0.0468, 0.4545, 0.0763], ["O", 0.9576, 0.7982, 0.6061], ["Si", 0.4717, 0.0786, 0.5475], ["O", 0.3795, 0.8565, 0.4372], ["Si", 0.1891, 0.9546, 0.1531], ["O", 0.4607, 0.8704, 0.8095], ["Si", 0.4667, 0.4076, 0.0105], ["O", 0.2156, 0.8361, 0.0849], ["O", 0.3835, 0.3251, 0.5347], ["Si", 0.2586, 0.307, 0.2853], ["O", 0.7726, 0.4194, 0.1779], ["O", 0.5319, 0.1879, 0.6055], ["O", 0.8277, 0.6173, 0.2849], ["O", 0.711, 0.2032, 0.8401], ["O", 0.9275, 0.7028, 0.8882], ["O", 0.7505, 0.4491, 0.7995], ["Si", 0.73, 0.5288, 0.2545], ["O", 0.1991, 0.2585, 0.5954], ["O", 0.0915, 0.9388, 0.2347], ["O", 0.0713, 0.2403, 0.0139], ["O", 0.6286, 0.9777, 0.7334], ["O", 0.15, 0.0508, 0.0746], ["Si", 0.4731, 0.7852, 0.3712], ["Si", 0.737, 0.146, 0.9545], ["Si", 0.9246, 0.0653, 0.5098], ["O", 0.8909, 0.0322, 0.2276], ["Si", 0.4027, 0.6184, 0.9291], ["O", 0.0282, 0.6272, 0.2141], ["O", 0.5363, 0.7372, 0.6544], ["O", 0.5181, 0.3886, 0.7058], ["O", 0.6423, 0.5745, 0.5548], ["Si", 0.818, 0.2899, 0.1649], ["O", 0.9653, 0.8973, 0.0658], ["Si", 0.4945, 0.1398, 0.9666], ["Si", 0.9816, 0.6226, 0.7886], ["Si", 0.1403, 0.0699, 0.7863], ["O", 0.5849, 0.366, 0.5004], ["O", 0.4464, 0.4231, 0.1331], ["O", 0.3361, 0.2248, 0.2081], ["O", 0.7156, 0.6403, 0.0031], ["O", 0.1926, 0.9646, 0.7129], ["Si", 0.3867, 0.1005, 0.1817], ["In", 0.3644, 0.5355, 0.2395], ["O", 0.9722, 0.9408, 0.4614], ["Si", 0.056, 0.3296, 0.1203], ["O", 0.0294, 0.1462, 0.5188], ["Si", 0.1782, 0.75, 0.9838], ["O", 0.8465, 0.8638, 0.7653], ["O", 0.2305, 0.2378, 0.3877], ["O", 0.7684, 0.2138, 0.2515], ["O", 0.8162, 0.0395, 0.915], ["Si", 0.8489, 0.7666, 0.6638], ["O", 0.3025, 0.0027, 0.2063], ["O", 0.5762, 0.7535, 0.4516], ["O", 0.4958, 0.6525, 0.0243], ["Si", 0.073, 0.2343, 0.6167], ["Si", 0.2874, 0.2364, 0.5049], ["O", 0.6905, 0.0152, 0.2963], ["O", 0.9889, 0.7184, 0.4073], ["In", 0.2941, 0.8994, 0.5658], ["O", 0.4179, 0.0951, 0.0546], ["O", 0.9081, 0.8145, 0.2432], ["O", 0.2174, 0.1264, 0.8868], ["O", 0.2898, 0.6883, 0.9394], ["Si", 0.6219, 0.7086, 0.5609], ["In", 0.6209, 0.3521, 0.8256], ["Si", 0.6116, 0.5886, 0.0526], ["In", 0.1613, 0.7865, 0.7217], ["Si", 0.9369, 0.6927, 0.2861], ["Si", 0.7967, 0.0929, 0.3002], ["O", 0.4477, 0.6463, 0.814], ["O", 0.547, 0.0277, 0.4525], ["O", 0.0796, 0.1639, 0.723], ["O", 0.7936, 0.4145, 0.5289], ["Si", 0.5653, 0.9979, 0.3235], ["O", 0.5929, 0.4563, 0.9882], ["O", 0.3236, 0.7651, 0.6751], ["Si", 0.1214, 0.1186, 0.9743], ["O", 0.2299, 0.5656, 0.1491], ["O", 0.8698, 0.0646, 0.6241], ["O", 0.9597, 0.4956, 0.8222], ["O", 0.8776, 0.6363, 0.6956], ["O", 0.4942, 0.0856, 0.2563], ["In", 0.9431, 0.8875, 0.9094], ["O", 0.0023, 0.3461, 0.6362], ["O", 0.9481, 0.2948, 0.1777], ["O", 0.4411, 0.9927, 0.6411], ["O", 0.0945, 0.637, 0.736], ["Si", 0.5056, 0.3231, 0.5882], ["O", 0.4838, 0.2782, 0.9533], ["O", 0.5284, 0.87, 0.2923], ["Si", 0.678, 0.458, 0.4853], ["O", 0.1448, 0.818, 0.542], ["O", 0.6336, 0.5844, 0.1804], ["O", 0.389, 0.4817, 0.9324], ["O", 0.8379, 0.1129, 0.4237], ["O", 0.6205, 0.1102, 0.9991], ["O", 0.7885, 0.239, 0.0425], ["O", 0.1507, 0.3243, 0.2101]]}, "run_times": ["r²SCAN and HSE06 on the channel's crystal in our DFT code (8 atoms): 26 s on 16 vCPUs (Intel Xeon).", "melt, quench and vibrations of the glass with PET-MAD, 6 runs (116 atoms): 4,463 to 4,695 s each on 4 vCPUs (AMD EPYC).", "r²SCAN relaxation of the glass in our DFT code, 6 runs (116 atoms): 132 to 743 s each on 16 vCPUs (AMD EPYC, Intel Xeon).", "levels of the glass in our DFT code, once with HSE06 and twice with dielectric-dependent PBE0, 6 runs (116 atoms): 223 to 407 s each on 16 vCPUs (AMD EPYC).", "melt and quench of the insulator on the channel with PET-MAD, 10 runs (220 atoms): 550 to 1,349 s each on 16 vCPUs (AMD EPYC, Intel Xeon).", "r²SCAN relaxation of the stack in our DFT code, 10 runs (220 atoms): 84 to 249 s each on 16 vCPUs (AMD EPYC, Intel Xeon)."]}